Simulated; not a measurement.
{"formula": "NaH", "space_group": "Fm-3m", "property": "Seebeck coefficient against doping and temperature", "of": {"carriers": "electrons"}, "method": {"name": "Boltzmann equation at a constant relaxation time, on HSE06's bands with spin–orbit coupling, as our own script fitted them to its levels and r²SCAN's", "program": "The DFT code and BoltzTraP2 26.3.1", "known_error": "In our only tests with gaps over 1 eV in r²SCAN, on three oxides and TiCoSb, whose gaps reach 2.2 eV, it fell short of all 14 measured coefficients, typically by a third."}, "notes": ["BoltzTraP2 interpolated the bands from 325 k-points that symmetry leaves distinct, and misses further points near the edges by about 1 meV.", "Each mass is that of one parabolic band with as many electrons and the same conductivity or Seebeck coefficient.", "While one sign of carrier conducts, the coefficient depends on how the relaxation time changes with energy, and not on its length. The second set of values has scattering in proportion to the density of states, which in doped crystals missed measurements by more, nearly always falling short, and sometimes had the wrong sign.", "The highest power factor is sought among the dopings of 10¹⁷ to 10²¹ per cm³ that give the coefficient the carriers' own sign, and leave the Fermi level within 0.5 eV of the gap.", "Doping only moves the Fermi level in the static crystal's bands, which is crude at 10²¹ per cm³. Phonon drag and polarons are left out, and whether the crystal can be so doped or so heated isn't calculated.", "The remaining notes are on the crystal's structure and ground state.", "The gap in r²SCAN is typically 20 to 30% too narrow, by our tests."], "caution": "The crystal's structure or ground state is in some doubt; see the notes after the results.", "values": {"net_doping_per_cm3": [1e+18, 1e+19, 1e+20, 1e+21], "seebeck_coefficient_microvolt_per_K": {"300 K": [-545, -348, -164, -45], "600 K": [-635, -437, -244, -86], "900 K": [-687, -489, -294, -120]}, "seebeck_coefficient_with_scattering_by_density_of_states_microvolt_per_K": {"300 K": [-498, -302, -127, -29], "600 K": [-589, -391, -201, -59], "900 K": [-641, -443, -249, -86]}, "conductivity_over_relaxation_time_1e18_per_ohm_m_s": {"300 K": [0.06, 0.6, 6.0, 58], "600 K": [0.06, 0.6, 5.9, 58], "900 K": [0.059, 0.59, 5.9, 57]}, "fermi_level_above_the_conduction_band_bottom_eV": {"300 K": [-0.1, -0.04, 0.04, 0.24], "600 K": [-0.25, -0.13, 0.0, 0.23], "900 K": [-0.43, -0.25, -0.06, 0.21]}, "conductivity_mass_in_electron_masses": {"300 K": [0.47, 0.47, 0.47, 0.49], "600 K": [0.47, 0.47, 0.47, 0.49], "900 K": [0.48, 0.48, 0.48, 0.49]}, "seebeck_mass_in_electron_masses": {"300 K": [1.5, 1.5, 1.5, 1.5], "600 K": [1.5, 1.5, 1.5, 1.5], "900 K": [1.5, 1.5, 1.5, 1.5]}, "highest_power_factor_over_relaxation_time_1e10_W_per_m_K2_s": {"300 K": 17, "600 K": 46, "900 K": 83}, "doping_at_that_power_factor_per_cm3": {"300 K": 2e+20, "600 K": 4e+20, "900 K": 8e+20}, "seebeck_coefficient_at_that_power_factor_microvolt_per_K": {"300 K": -129, "600 K": -132, "900 K": -135}, "gap_of_these_bands_eV": 4.85}, "structure": {"cell": {"a": 4.796}, "sites": [["Na", "4a", 0, 0, 0], ["H", "4b", 0.5, 0.5, 0.5]], "relaxed_in": "r²SCAN", "starting_structure": "a measured one from the Crystallography Open Database"}, "ground_state": {"method": "r²SCAN", "program": "dft", "energy_above_hull_meV_per_atom": 0, "magnetic_order": "none"}, "notes_on_the_results": {"notes": ["The bands are r²SCAN's, corrected by a fit to HSE06's own levels at 64 k-points. Near the edges the fit misses a point that is left out of it by about 1 meV, on average.", "The bands have a gap of 4.85 eV, against a gap of 4.40 eV in r²SCAN with spin–orbit coupling.", "Within 0.3 eV of their bottom, the conduction bands have minima at L (4 valleys). Valleys with a barrier of under 15 meV between them count as one.", "The remaining notes are on the crystal's structure and ground state.", "Its volume ends 5% smaller than in the measured structure from which it began, which is beyond the usual error."]}, "run_times": {"this_property": ["r²SCAN+SOC single point with band energies, 5 runs (2 atoms, 7×7×7 k-mesh): from 5 s (bands at 116 k-points) to 7 s (bands at 165 k-points) on 4 vCPUs (AMD EPYC), summing to 28 s.", "Gaussian-process model of a hybrid's correction to the bands, 3 runs: 1 to 2 s each on 4 vCPUs (AMD EPYC), summing to 5 s.", "HSE06+SOC single point with band energies, 2 runs (2 atoms, 6×6×6 k-mesh, light settings): 8 s (bands at 28 k-points) and 8 s (bands at 20 k-points) on 16 vCPUs (AMD EPYC).", "BoltzTraP2, band interpolation and Boltzmann transport (2 atoms, 2 bands, 325 irreducible k-points): 7 s on 4 vCPUs (AMD EPYC).", "BoltzTraP2, band interpolation and search for valleys (2 atoms, 2 bands, 325 irreducible k-points): 5 s on 4 vCPUs (AMD EPYC).", "Together these used 7.3 vCPU-minutes."]}}